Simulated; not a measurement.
{"formula": "Ca2La2Co", "space_group": "P4/mmm", "property": "relaxed structure and formation energy", "method": {"name": "r²SCAN", "program": "dft", "known_error": "On alloys and other crystals with few anions or none in our tests, it missed measured formation enthalpies by 0.05 eV per atom and volumes by 1.5% on average. Its competing phases and elements may have used any of our builds. Put on one zero, their energies agreed within 0.13 meV per atom in nine of ten, but about one magnetic run in fifty ended in another state."}, "notes": ["A learned potential took the relaxation's first steps, and DFT finished it. No distortion of lower symmetry was looked for, except any that an order of spins or orbitals brings, so the crystal may be unstable against one.", "The hull is built from a list of measured and predicted phases of these elements, in the same method. Most of those were relaxed by a learned potential and then loosely by DFT, which in a few left the potential's cell as it was.", "In our tests the cohesive energies of 22 transition metals missed by 0.4 eV per atom on average, and a compound carries its elements' errors in proportion.", "The states at the Fermi level are averaged over about 0.1 eV.", "A label such as Ca1 counts that element's sites, in the structure's order.", "Our list of phases has no other structure of this formula, so none was compared.", "r²SCAN puts the magnetic metals Cr, Fe and Co too low in energy beside many of their compounds, so one that has been made can seem unstable, most of all where that element is among its competing phases. In our tests, the formation energies of CoSb, Co₂P, Zr₂Co, HfCo₂, FeGe, FeSi and Cr₃Si lay about 0.1 to 0.2 eV per atom above measured ones, but those of Pt's alloys with Cr or Fe (CrPt₃, FePt, FePt₃ and Fe₃Pt) lay about as far below."], "values": {"formation_energy_eV_per_atom": 0.032, "energy_above_hull_meV_per_atom": 68, "cohesive_energy_eV_per_atom": 3.32, "band_gap_eV": 0.0, "states_at_fermi_level_per_eV_per_atom": 0.88, "unenhanced_sommerfeld_coefficient_mJ_per_K2_per_mol_of_atoms": 2.07, "density_g_per_cm3": 4.04, "volume_Å3_per_atom": 34.29, "magnetic_order": "none", "dimensions_of_bonding": 3, "is_polar": false, "nearest_neighbours_Å": {"La–Co": 2.68, "Ca–Co": 2.98, "Ca–Ca": 3.79}, "neighbours": {"Ca1": "2 Co at 2.98 Å (180° apart) and 4 Ca at 3.79 Å", "Ca2": "4 Ca at 3.79 Å and 8 La at 4.01 Å [cuboctahedron]", "La": "2 Co at 2.68 Å (180° apart), 4 La at 3.79 Å and 8 Ca at 4.01 Å", "Co": "4 La at 2.68 Å and 2 Ca at 2.98 Å"}, "lowest_mixture_of_other_formulas": [{"formula": "Ca", "share_of_atoms": 0.4}, {"formula": "La4Co", "space_group": "I4_1/amd", "share_of_atoms": 0.333, "formation_energy_eV_per_atom": -0.05, "structure_is_from": "Alexandria"}, {"formula": "LaCo", "space_group": "P6_3/mmc", "share_of_atoms": 0.267, "formation_energy_eV_per_atom": -0.07, "structure_is_from": "our own calculations"}], "energy_above_that_mixture_meV_per_atom": 68}, "structure": {"cell": {"a": 5.367, "c": 5.952}, "sites": [["Ca", "1a", 0, 0, 0], ["Ca", "1c", 0.5, 0.5, 0], ["La", "2e", 0, 0.5, 0.5], ["Co", "1b", 0, 0, 0.5]], "relaxed_in": "r²SCAN", "before_relaxation": {"source": "a calculated one from the Alexandria database", "space_group": "P4/mmm", "cell": {"a": 5.393, "c": 5.884}, "sites": [["Ca", "1a", 0, 0, 0], ["Ca", "1c", 0.5, 0.5, 0], ["La", "2e", 0, 0.5, 0.5], ["Co", "1b", 0, 0, 0.5]]}}, "notes_on_the_results": {"notes": ["The formation energy is relative to fcc Ca, double hcp La and ferromagnetic fcc Co (lower in r²SCAN than its usual form).", "No lower state came from starting with parallel or opposed spins."]}, "run_times": {"relaxation_and_ground_state": ["The learned potential PET-OMat, first guess at the structure, which DFT may not use (5 atoms): 11 s on 4 vCPUs (AMD EPYC).", "r²SCAN single point, 10 runs: from 12 s (5 atoms, 256 k-points, light settings) to 63 s (10 atoms, 128 k-points, spin-polarised, light settings) on 4 vCPUs (AMD EPYC), summing to 4.4 min.", "r²SCAN relaxation (5 atoms, 250 k-points, 4 steps): 23 s on 4 vCPUs (AMD EPYC).", "r²SCAN single point with band energies (5 atoms, 256 k-points, bands at 128 k-points): 12 s on 4 vCPUs (AMD EPYC).", "Together these used 21 vCPU-minutes."]}}